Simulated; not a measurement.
{"series": "on hydroxylated wurtzite ZnO(0001), with 5.6 bridging OH per nm²: ZnL₂ binds at O–H and loses L as HL", "what_changes": "the ligand L", "about": "These values are gathered from the members' own records, and the series may have further members that aren't given here. A pair of members is compared in the methods that have both. The methods disagree on it if two put it in opposite orders, each by more than any stated margin, and it's otherwise too close to tell if one is within that margin. Signs are counted likewise. A percentage is null where the mean size is within the margin. Agreement between methods doesn't show that they're right.", "quantities": [{"quantity": "the barrier from the lowest earlier minimum on the surface to the saddle, in eV", "methods_and_checks": ["Plane-wave PAW DFT on slabs in the DFT code, with no zero-point terms. A learned potential proposed the structures, r²SCAN+rVV10 converged them, and any other method is a single point on those. This sort of step missed our check against measurements. Against 4 measured apparent activation energies, of silanes with silica's OH and of water with Al–CH₃, with zero-point terms added, r²SCAN+rVV10 was off by 0.27 eV on average (31% of their mean size), and too low in 2. On the same structures the error was 0.26 eV (30%) in HSE06-D3(BJ), 0.28 eV (33%) in rev-vdW-DF2, 0.48 eV (56%) in RPBE. Of 5 differences over 0.3 eV between those cases, r²SCAN+rVV10 had the right sign in 3, and was off by 0.45 eV (55%) on average. One reference was measured in supercritical CO₂, and one is our slope through two measured rates. No barrier of a metal precursor, or on a nitride, was checked. As a rough test of energies, one molecule's ligand exchanges in r²SCAN+rVV10 released this share of a whole cycle's measured heat, which includes the film's condensation: 72% for Al₂O₃. RPBE has no dispersion term, so can put a state that dispersion binds, as it does a large adsorbed molecule, far too high. The methods' agreement is therefore also counted without it."], "members": [{"member": "Et", "note": "Its own record lists a doubt. Its barrier is out of a deeper well, in which a ligand has passed to the surface.", "r²SCAN+rVV10": 1.17, "HSE06-D3(BJ)": 1.21, "rev-vdW-DF2": 0.98, "RPBE": 0.78, "ωB97M-V": 1.31}, {"member": "Me", "note": "Only a later part of the step has a saddle."}, {"member": "acac", "note": "Its own record lists a doubt.", "r²SCAN+rVV10": 1.33, "HSE06-D3(BJ)": 1.32, "rev-vdW-DF2": 1.09, "RPBE": 0.87, "ωB97M-V": 1.4}, {"member": "iPr", "note": "Its own record lists a doubt.", "r²SCAN+rVV10": 0.49, "HSE06-D3(BJ)": 0.57, "rev-vdW-DF2": 0.43, "RPBE": 0.48}], "agreement": {"margin": 0.03, "all methods but RPBE": {"on_each_member's_sign": {"agree": 3, "disagree": 0}, "on_each_pair's_order": {"agree": 3, "disagree": 0}}, "all methods": {"on_each_member's_sign": {"agree": 3, "disagree": 0}, "on_each_pair's_order": {"agree": 3, "disagree": 0}}, "HSE06-D3(BJ) against r²SCAN+rVV10": {"on_each_member's_sign": {"agree": 3, "disagree": 0}, "on_each_pair's_order": {"agree": 3, "disagree": 0}, "mean_difference": 0.0367, "mean_absolute_difference_as_percent_of_the_mean_size": 4.3, "mean_absolute_difference_in_changes_between_members_as_percent_of_their_mean_size": 10.7}, "rev-vdW-DF2 against r²SCAN+rVV10": {"on_each_member's_sign": {"agree": 3, "disagree": 0}, "on_each_pair's_order": {"agree": 3, "disagree": 0}, "mean_difference": -0.163, "mean_absolute_difference_as_percent_of_the_mean_size": 16.4, "mean_absolute_difference_in_changes_between_members_as_percent_of_their_mean_size": 21.4}, "ωB97M-V against r²SCAN+rVV10": {"on_each_member's_sign": {"agree": 2, "disagree": 0}, "on_each_pair's_order": {"agree": 1, "disagree": 0}, "mean_difference": 0.105, "mean_absolute_difference_as_percent_of_the_mean_size": 8.4, "mean_absolute_difference_in_changes_between_members_as_percent_of_their_mean_size": 43.8}, "RPBE against r²SCAN+rVV10": {"on_each_member's_sign": {"agree": 3, "disagree": 0}, "on_each_pair's_order": {"agree": 3, "disagree": 0}, "mean_difference": -0.287, "mean_absolute_difference_as_percent_of_the_mean_size": 28.8, "mean_absolute_difference_in_changes_between_members_as_percent_of_their_mean_size": 53.6}}}, {"quantity": "the largest rise on the whole way from the reactants to the products, any desorption included, in eV", "methods_and_checks": ["Plane-wave PAW DFT on slabs in the DFT code, with no zero-point terms. A learned potential proposed the structures, r²SCAN+rVV10 converged them, and any other method is a single point on those. This sort of step missed our check against measurements. Against 4 measured apparent activation energies, of silanes with silica's OH and of water with Al–CH₃, with zero-point terms added, r²SCAN+rVV10 was off by 0.27 eV on average (31% of their mean size), and too low in 2. On the same structures the error was 0.26 eV (30%) in HSE06-D3(BJ), 0.28 eV (33%) in rev-vdW-DF2, 0.48 eV (56%) in RPBE. Of 5 differences over 0.3 eV between those cases, r²SCAN+rVV10 had the right sign in 3, and was off by 0.45 eV (55%) on average. One reference was measured in supercritical CO₂, and one is our slope through two measured rates. No barrier of a metal precursor, or on a nitride, was checked. As a rough test of energies, one molecule's ligand exchanges in r²SCAN+rVV10 released this share of a whole cycle's measured heat, which includes the film's condensation: 72% for Al₂O₃. RPBE has no dispersion term, so can put a state that dispersion binds, as it does a large adsorbed molecule, far too high. The methods' agreement is therefore also counted without it."], "members": [{"member": "Et", "note": "Its own record lists a doubt. Its barrier is out of a deeper well, in which a ligand has passed to the surface.", "r²SCAN+rVV10": 1.17, "HSE06-D3(BJ)": 1.21, "rev-vdW-DF2": 0.98, "RPBE": 0.78, "ωB97M-V": 1.31}, {"member": "Me", "note": "Only a later part of the step has a saddle."}, {"member": "acac", "note": "Its own record lists a doubt.", "r²SCAN+rVV10": 2.09, "HSE06-D3(BJ)": 1.97, "rev-vdW-DF2": 1.57, "RPBE": 1.37, "ωB97M-V": 2.18}, {"member": "iPr", "note": "Its own record lists a doubt.", "r²SCAN+rVV10": 0.49, "HSE06-D3(BJ)": 0.57, "rev-vdW-DF2": 0.43, "RPBE": 1.02}], "agreement": {"margin": 0.03, "all methods but RPBE": {"on_each_member's_sign": {"agree": 3, "disagree": 0}, "on_each_pair's_order": {"agree": 3, "disagree": 0}}, "all methods": {"on_each_member's_sign": {"agree": 3, "disagree": 0}, "on_each_pair's_order": {"agree": 2, "disagree": 1}}, "HSE06-D3(BJ) against r²SCAN+rVV10": {"on_each_member's_sign": {"agree": 3, "disagree": 0}, "on_each_pair's_order": {"agree": 3, "disagree": 0}, "mean_difference": 0.0, "mean_absolute_difference_as_percent_of_the_mean_size": 6.4, "mean_absolute_difference_in_changes_between_members_as_percent_of_their_mean_size": 12.5}, "rev-vdW-DF2 against r²SCAN+rVV10": {"on_each_member's_sign": {"agree": 3, "disagree": 0}, "on_each_pair's_order": {"agree": 3, "disagree": 0}, "mean_difference": -0.257, "mean_absolute_difference_as_percent_of_the_mean_size": 20.5, "mean_absolute_difference_in_changes_between_members_as_percent_of_their_mean_size": 28.7}, "ωB97M-V against r²SCAN+rVV10": {"on_each_member's_sign": {"agree": 2, "disagree": 0}, "on_each_pair's_order": {"agree": 1, "disagree": 0}, "mean_difference": 0.115, "mean_absolute_difference_as_percent_of_the_mean_size": 7.1, "mean_absolute_difference_in_changes_between_members_as_percent_of_their_mean_size": 5.4}, "RPBE against r²SCAN+rVV10": {"on_each_member's_sign": {"agree": 3, "disagree": 0}, "on_each_pair's_order": {"agree": 2, "disagree": 1}, "mean_difference": -0.193, "mean_absolute_difference_as_percent_of_the_mean_size": 43.7, "mean_absolute_difference_in_changes_between_members_as_percent_of_their_mean_size": 78.1}}}, {"quantity": "the saddle's energy from the gas, in eV", "methods_and_checks": ["Plane-wave PAW DFT on slabs in the DFT code, with no zero-point terms. A learned potential proposed the structures, r²SCAN+rVV10 converged them, and any other method is a single point on those. This sort of step missed our check against measurements. Against 4 measured apparent activation energies, of silanes with silica's OH and of water with Al–CH₃, with zero-point terms added, r²SCAN+rVV10 was off by 0.27 eV on average (31% of their mean size), and too low in 2. On the same structures the error was 0.26 eV (30%) in HSE06-D3(BJ), 0.28 eV (33%) in rev-vdW-DF2, 0.48 eV (56%) in RPBE. Of 5 differences over 0.3 eV between those cases, r²SCAN+rVV10 had the right sign in 3, and was off by 0.45 eV (55%) on average. One reference was measured in supercritical CO₂, and one is our slope through two measured rates. No barrier of a metal precursor, or on a nitride, was checked. As a rough test of energies, one molecule's ligand exchanges in r²SCAN+rVV10 released this share of a whole cycle's measured heat, which includes the film's condensation: 72% for Al₂O₃. RPBE has no dispersion term, so can put a state that dispersion binds, as it does a large adsorbed molecule, far too high. The methods' agreement is therefore also counted without it."], "members": [{"member": "Et", "note": "Its own record lists a doubt. Its barrier is out of a deeper well, in which a ligand has passed to the surface.", "r²SCAN+rVV10": -0.9, "HSE06-D3(BJ)": -0.92, "rev-vdW-DF2": -0.62, "RPBE": 0.43, "ωB97M-V": -0.66}, {"member": "Me", "note": "Only a later part of the step has a saddle."}, {"member": "acac", "note": "Its own record lists a doubt.", "r²SCAN+rVV10": -0.95, "HSE06-D3(BJ)": -0.91, "rev-vdW-DF2": -0.59, "RPBE": 1.37, "ωB97M-V": -0.88}, {"member": "iPr", "note": "Its own record lists a doubt.", "r²SCAN+rVV10": -0.87, "HSE06-D3(BJ)": -0.82, "rev-vdW-DF2": -0.5, "RPBE": 1.02}], "agreement": {"margin": 0.03, "all methods but RPBE": {"on_each_member's_sign": {"agree": 3, "disagree": 0}, "on_each_pair's_order": {"agree": 1, "disagree": 0, "too_close_to_tell": 2}}, "all methods": {"on_each_member's_sign": {"agree": 0, "disagree": 3}, "on_each_pair's_order": {"agree": 0, "disagree": 2, "too_close_to_tell": 1}}, "HSE06-D3(BJ) against r²SCAN+rVV10": {"on_each_member's_sign": {"agree": 3, "disagree": 0}, "on_each_pair's_order": {"agree": 1, "disagree": 0, "too_close_to_tell": 2}, "mean_difference": 0.0233, "mean_absolute_difference_as_percent_of_the_mean_size": 4.0, "mean_absolute_difference_in_changes_between_members_as_percent_of_their_mean_size": 87.5}, "rev-vdW-DF2 against r²SCAN+rVV10": {"on_each_member's_sign": {"agree": 3, "disagree": 0}, "on_each_pair's_order": {"agree": 1, "disagree": 0, "too_close_to_tell": 2}, "mean_difference": 0.337, "mean_absolute_difference_as_percent_of_the_mean_size": 37.1, "mean_absolute_difference_in_changes_between_members_as_percent_of_their_mean_size": 112.5}, "ωB97M-V against r²SCAN+rVV10": {"on_each_member's_sign": {"agree": 2, "disagree": 0}, "on_each_pair's_order": {"agree": 1, "disagree": 0}, "mean_difference": 0.155, "mean_absolute_difference_as_percent_of_the_mean_size": 16.8, "mean_absolute_difference_in_changes_between_members_as_percent_of_their_mean_size": 340.0}, "RPBE against r²SCAN+rVV10": {"on_each_member's_sign": {"agree": 0, "disagree": 3}, "on_each_pair's_order": {"agree": 0, "disagree": 2, "too_close_to_tell": 1}, "mean_difference": 1.85, "mean_absolute_difference_as_percent_of_the_mean_size": 203.7, "mean_absolute_difference_in_changes_between_members_as_percent_of_their_mean_size": 1237.5}}}, {"quantity": "the adsorption energy, in eV", "methods_and_checks": ["Plane-wave PAW DFT on slabs in the DFT code, with no zero-point terms. A learned potential proposed the structures, r²SCAN+rVV10 converged them, and any other method is a single point on those. This sort of step missed our check against measurements. Against 4 measured apparent activation energies, of silanes with silica's OH and of water with Al–CH₃, with zero-point terms added, r²SCAN+rVV10 was off by 0.27 eV on average (31% of their mean size), and too low in 2. On the same structures the error was 0.26 eV (30%) in HSE06-D3(BJ), 0.28 eV (33%) in rev-vdW-DF2, 0.48 eV (56%) in RPBE. Of 5 differences over 0.3 eV between those cases, r²SCAN+rVV10 had the right sign in 3, and was off by 0.45 eV (55%) on average. One reference was measured in supercritical CO₂, and one is our slope through two measured rates. No barrier of a metal precursor, or on a nitride, was checked. As a rough test of energies, one molecule's ligand exchanges in r²SCAN+rVV10 released this share of a whole cycle's measured heat, which includes the film's condensation: 72% for Al₂O₃. RPBE has no dispersion term, so can put a state that dispersion binds, as it does a large adsorbed molecule, far too high. The methods' agreement is therefore also counted without it."], "members": [{"member": "Et", "note": "Its own record lists a doubt. Its barrier is out of a deeper well, in which a ligand has passed to the surface.", "r²SCAN+rVV10": -1.46, "HSE06-D3(BJ)": -1.42, "rev-vdW-DF2": -0.96, "RPBE": 0.36, "ωB97M-V": -1.34}, {"member": "Me", "note": "Its own record lists a doubt. In its adsorbed state a bond of the surface's own has already changed. Its path starts with one bond already parted, for which no saddle was located.", "r²SCAN+rVV10": -1.14, "HSE06-D3(BJ)": -1.16, "rev-vdW-DF2": -0.72, "RPBE": 0.26, "ωB97M-V": -1.01}, {"member": "acac", "note": "Its own record lists a doubt.", "r²SCAN+rVV10": -2.28, "HSE06-D3(BJ)": -2.23, "rev-vdW-DF2": -1.68, "RPBE": 0.55, "ωB97M-V": -2.28}, {"member": "iPr", "note": "Its own record lists a doubt.", "r²SCAN+rVV10": -1.35, "HSE06-D3(BJ)": -1.39, "rev-vdW-DF2": -0.93, "RPBE": 0.54}], "agreement": {"margin": 0.03, "all methods but RPBE": {"on_each_member's_sign": {"agree": 4, "disagree": 0}, "on_each_pair's_order": {"agree": 5, "disagree": 0, "too_close_to_tell": 1}}, "all methods": {"on_each_member's_sign": {"agree": 0, "disagree": 4}, "on_each_pair's_order": {"agree": 0, "disagree": 4, "too_close_to_tell": 2}}, "HSE06-D3(BJ) against r²SCAN+rVV10": {"on_each_member's_sign": {"agree": 4, "disagree": 0}, "on_each_pair's_order": {"agree": 5, "disagree": 0, "too_close_to_tell": 1}, "mean_difference": 0.0075, "mean_absolute_difference_as_percent_of_the_mean_size": 2.4, "mean_absolute_difference_in_changes_between_members_as_percent_of_their_mean_size": 9.3}, "rev-vdW-DF2 against r²SCAN+rVV10": {"on_each_member's_sign": {"agree": 4, "disagree": 0}, "on_each_pair's_order": {"agree": 5, "disagree": 0, "too_close_to_tell": 1}, "mean_difference": 0.485, "mean_absolute_difference_as_percent_of_the_mean_size": 31.1, "mean_absolute_difference_in_changes_between_members_as_percent_of_their_mean_size": 17.6}, "ωB97M-V against r²SCAN+rVV10": {"on_each_member's_sign": {"agree": 3, "disagree": 0}, "on_each_pair's_order": {"agree": 3, "disagree": 0}, "mean_difference": 0.0833, "mean_absolute_difference_as_percent_of_the_mean_size": 5.1, "mean_absolute_difference_in_changes_between_members_as_percent_of_their_mean_size": 11.4}, "RPBE against r²SCAN+rVV10": {"on_each_member's_sign": {"agree": 0, "disagree": 4}, "on_each_pair's_order": {"agree": 1, "disagree": 4, "too_close_to_tell": 1}, "mean_difference": 1.98, "mean_absolute_difference_as_percent_of_the_mean_size": 127.4, "mean_absolute_difference_in_changes_between_members_as_percent_of_their_mean_size": 123.5}}}, {"quantity": "the reaction energy, in eV", "methods_and_checks": ["Plane-wave PAW DFT on slabs in the DFT code, with no zero-point terms. A learned potential proposed the structures, r²SCAN+rVV10 converged them, and any other method is a single point on those. This sort of step missed our check against measurements. Against 4 measured apparent activation energies, of silanes with silica's OH and of water with Al–CH₃, with zero-point terms added, r²SCAN+rVV10 was off by 0.27 eV on average (31% of their mean size), and too low in 2. On the same structures the error was 0.26 eV (30%) in HSE06-D3(BJ), 0.28 eV (33%) in rev-vdW-DF2, 0.48 eV (56%) in RPBE. Of 5 differences over 0.3 eV between those cases, r²SCAN+rVV10 had the right sign in 3, and was off by 0.45 eV (55%) on average. One reference was measured in supercritical CO₂, and one is our slope through two measured rates. No barrier of a metal precursor, or on a nitride, was checked. As a rough test of energies, one molecule's ligand exchanges in r²SCAN+rVV10 released this share of a whole cycle's measured heat, which includes the film's condensation: 72% for Al₂O₃. RPBE has no dispersion term, so can put a state that dispersion binds, as it does a large adsorbed molecule, far too high. The methods' agreement is therefore also counted without it."], "members": [{"member": "Et", "note": "Its own record lists a doubt. In RPBE another of its products lies lower. Its barrier is out of a deeper well, in which a ligand has passed to the surface.", "r²SCAN+rVV10": -1.53, "HSE06-D3(BJ)": -1.52, "rev-vdW-DF2": -1.33, "RPBE": -0.88, "ωB97M-V": -1.39}, {"member": "Me", "note": "Its own record lists a doubt.", "r²SCAN+rVV10": -1.32, "HSE06-D3(BJ)": -1.33, "rev-vdW-DF2": -1.19, "RPBE": -0.99, "ωB97M-V": -1.2}, {"member": "acac", "note": "Its own record lists a doubt.", "r²SCAN+rVV10": -0.19, "HSE06-D3(BJ)": -0.25, "rev-vdW-DF2": -0.11, "RPBE": 0.52, "ωB97M-V": -0.1}, {"member": "iPr", "note": "Its own record lists a doubt.", "r²SCAN+rVV10": -1.73, "HSE06-D3(BJ)": -1.71, "rev-vdW-DF2": -1.49, "RPBE": -0.81}], "agreement": {"margin": 0.03, "all methods but RPBE": {"on_each_member's_sign": {"agree": 4, "disagree": 0}, "on_each_pair's_order": {"agree": 6, "disagree": 0}}, "all methods": {"on_each_member's_sign": {"agree": 3, "disagree": 1}, "on_each_pair's_order": {"agree": 3, "disagree": 3}}, "HSE06-D3(BJ) against r²SCAN+rVV10": {"on_each_member's_sign": {"agree": 4, "disagree": 0}, "on_each_pair's_order": {"agree": 6, "disagree": 0}, "mean_difference": -0.01, "mean_absolute_difference_as_percent_of_the_mean_size": 2.1, "mean_absolute_difference_in_changes_between_members_as_percent_of_their_mean_size": 5.4}, "rev-vdW-DF2 against r²SCAN+rVV10": {"on_each_member's_sign": {"agree": 4, "disagree": 0}, "on_each_pair's_order": {"agree": 6, "disagree": 0}, "mean_difference": 0.163, "mean_absolute_difference_as_percent_of_the_mean_size": 13.6, "mean_absolute_difference_in_changes_between_members_as_percent_of_their_mean_size": 11.4}, "ωB97M-V against r²SCAN+rVV10": {"on_each_member's_sign": {"agree": 3, "disagree": 0}, "on_each_pair's_order": {"agree": 3, "disagree": 0}, "mean_difference": 0.117, "mean_absolute_difference_as_percent_of_the_mean_size": 11.5, "mean_absolute_difference_in_changes_between_members_as_percent_of_their_mean_size": 3.7}, "RPBE against r²SCAN+rVV10": {"on_each_member's_sign": {"agree": 3, "disagree": 1}, "on_each_pair's_order": {"agree": 3, "disagree": 3}, "mean_difference": 0.652, "mean_absolute_difference_as_percent_of_the_mean_size": 54.7, "mean_absolute_difference_in_changes_between_members_as_percent_of_their_mean_size": 37.9}}}]}